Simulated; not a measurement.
{"formula": "Sb2TeSe2", "space_group": "R3m", "property": "a calculation that gave no result", "of": {"calculation": "a switching path"}, "method": {"name": "a switching path, for the crystal as relaxed in r²SCAN+rVV10", "program": "The DFT code for the ground state"}, "notes": ["The remaining notes are on the crystal's structure and ground state.", "The ground state's two gaps alone don't show whether spin–orbit coupling has inverted the bands.", "Without spin–orbit coupling, a narrow gap in r²SCAN+rVV10 of a compound of Sb, Te, Hg or Tl can be too wide as well as too narrow.", "With spin–orbit coupling a gap in r²SCAN+rVV10 is usually too narrow, unless the bands are inverted, so it needn't be nearer the real one than the gap without."], "caution": "The crystal's structure or ground state is in some doubt; see the notes after the results.", "structure": {"cell": {"a": 4.116, "c": 29.679}, "sites": [["Sb", "3a", 0, 0, 0], ["Sb", "3a", 0, 0, 0.2097], ["Te", "3a", 0, 0, 0.3928], ["Se", "3a", 0, 0, 0.6041], ["Se", "3a", 0, 0, 0.8258]], "relaxed_in": "r²SCAN+rVV10", "starting_structure": "a calculated one from the Materials Project"}, "ground_state": {"method": "r²SCAN+rVV10", "program": "dft", "energy_above_hull_meV_per_atom": 9, "magnetic_order": "none"}, "notes_on_the_results": {"notes": ["The polarisation would be the change from a reference, a non-polar structure halfway to the reversed crystal, and each one that DFT was given couldn't be relaxed, or changed too far as it relaxed. The search found only far references, which take a large shear, or a shift of over 1.2 Å for some atom or 0.56 Å as a root mean square. A real crystal may well not switch by so long a route.", "The remaining notes are on the crystal's structure and ground state.", "Learned potentials relaxed some other structures of this formula and put them higher, and DFT didn't calculate them, so one may still be lower."]}, "run_times": {"this_calculation": ["The learned potential PET-OMat, screening of polarisation-switching paths (5 atoms, 2 paths): 13 s on 4 vCPUs (AMD EPYC).", "r²SCAN+rVV10 relaxation, 6 runs (5 atoms): from 17 s (270 k-points, 6 steps) to 31 s (140 k-points, 24 steps) on 16 vCPUs (AMD EPYC), summing to 2.3 min.", "r²SCAN+rVV10 single point (5 atoms, 648 k-points): 10 s on 16 vCPUs (AMD EPYC).", "Together these used 40 vCPU-minutes."]}}